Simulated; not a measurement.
{"formula": "Rb5SbO4F2", "space_group": "Amm2", "property": "relaxed structure and formation energy", "method": {"name": "r²SCAN", "program": "dft", "known_error": "On oxides and halides in our tests, it missed measured formation enthalpies by 0.07 eV per atom and volumes by 1% on average. Its competing phases and elements may have used any of our builds. Put on one zero, their energies agreed within 0.13 meV per atom in nine of ten, but about one magnetic run in fifty ended in another state."}, "notes": ["A learned potential took the relaxation's first steps, and DFT finished it. No distortion of lower symmetry was looked for, except any that an order of spins or orbitals brings, so the crystal may be unstable against one.", "The values with spin–orbit coupling rest on a further run, with no atom moved. All the others leave it out.", "The hull is built from a list of measured and predicted phases of these elements, in the same method. Most of those were relaxed by a learned potential and then loosely by DFT, which in a few left the potential's cell as it was.", "A label such as Rb1 counts that element's sites, in the structure's order.", "The formation energy is relative to bcc Rb, rhombohedral Sb, O₂ molecules and F₂ molecules.", "Our list of phases has no other structure of this formula, so none was compared.", "The gap in r²SCAN is typically 20 to 30% too narrow, by our tests."], "structure": {"cell": {"a": 8.074, "b": 10.349, "c": 6.592}, "sites": [["Rb", "2a", 0, 0, 0], ["Rb", "8f", 0.2597, 0.1835, 0.4898], ["Sb", "2b", 0.5, 0, -0.0038], ["O", "4c", 0.3107, 0, 0.1645], ["O", "4e", 0.5, 0.1467, 0.8254], ["F", "4d", 0, 0.2145, 0.754]], "relaxed_in": "r²SCAN", "before_relaxation": {"source": "a calculated one from the Alexandria database", "space_group": "Amm2", "cell": {"a": 8.067, "b": 10.803, "c": 6.695}, "sites": [["Rb", "2a", 0, 0, 0], ["Rb", "8f", 0.2603, 0.1836, 0.493], ["Sb", "2b", 0.5, 0, 0.0053], ["O", "4c", 0.3093, 0, 0.1772], ["O", "4e", 0.5, 0.1438, 0.8373], ["F", "4d", 0, 0.2072, 0.7603]]}}, "values": {"formation_energy_eV_per_atom": -2.067, "energy_above_hull_meV_per_atom": 19, "cohesive_energy_eV_per_atom": 3.68, "band_gap_eV": 3.53, "gap_is_direct": true, "least_direct_gap_eV": 3.53, "density_g_per_cm3": 3.93, "volume_Å3_per_atom": 22.95, "magnetic_order": "none", "formation_energy_with_spin_orbit_eV_per_atom": -2.065, "band_gap_with_spin_orbit_eV": 3.53, "least_direct_gap_with_spin_orbit_eV": 3.53, "dimensions_of_bonding": 3, "is_polar": true, "nearest_neighbours_Å": {"Sb–O": 1.89, "Rb–O": 2.73, "Rb–F": 2.74}, "neighbours": {"Rb1": "2 O at 2.73 Å and 4 F (2 at 2.75 and 2 at 3.40 Å)", "Rb2": "2 F at 2.74 and 2.82 Å and 4 O (3 at 2.83 to 2.97 and 1 at 3.50 Å)", "Sb": "4 O at 1.89 Å [SbO₄ tetrahedron]", "O1": "1 Sb at 1.89 Å and 5 Rb (1 at 2.73, 2 at 2.89 and 2 at 3.50 Å)", "O2": "1 Sb at 1.89 Å and 4 Rb (2 at 2.83 and 2 at 2.97 Å)", "F": "6 Rb (5 at 2.74 to 2.82 and 1 at 3.40 Å)"}, "shortest_distances_of_other_pairs_Å": {"Rb–Rb": 3.57, "Rb–Sb": 3.81}, "lowest_mixture_of_other_formulas": [{"formula": "Rb3SbO4", "space_group": "Pnma", "share_of_atoms": 0.667, "formation_energy_eV_per_atom": -1.695, "structure_is_from": "Alexandria"}, {"formula": "RbF", "space_group": "Fm-3m", "share_of_atoms": 0.333, "formation_energy_eV_per_atom": -2.87, "structure_is_from": "the Materials Project"}], "energy_above_that_mixture_meV_per_atom": 19}, "notes_on_the_results": {"notes": ["The relaxed crystal is itself among the listed phases, one from Alexandria.", "No moments survive from a start with parallel spins.", "The band gap is direct, at Γ."]}, "run_times": {"relaxation_and_ground_state": ["The learned potential PET-MAD, first guess at the structure, which DFT may not use (12 atoms): 11 s on 4 vCPUs (AMD EPYC).", "r²SCAN single point, 3 runs (12 atoms): from 10 s (24 k-points) to 24 s (144 k-points) on 4 vCPUs (Intel Xeon), summing to 55 s.", "r²SCAN relaxation (12 atoms, 45 k-points, 5 steps): 22 s on 4 vCPUs (Intel Xeon).", "r²SCAN single point with band energies, 2 runs (12 atoms, 45 k-points): 12 s (bands at 4 k-points) and 30 s (bands at 53 k-points) on 4 vCPUs (Intel Xeon).", "r²SCAN+SOC single point with band energies (12 atoms, 24 k-points, bands at 9 k-points): 6 s on 16 vCPUs (AMD EPYC).", "Together these used 10 vCPU-minutes."]}}